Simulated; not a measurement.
{"formula": "Zn2Te3O8", "space_group": "C2/c", "property": "the electronic and static permittivities, Born charges and optical vibrations at Γ", "method": {"name": "the dielectric response, starting from the crystal as relaxed in PBE0", "program": "our DFT code", "run_in": "PBE0", "by_quantity": ["birefringence: PBE0, of the electrons alone, at long wavelengths; in size", "refractive index: PBE0, of the electrons alone, at long wavelengths"], "in_general": "Perturbation theory gives the electronic permittivity and, except in most magnets, the Born charges. Where it can't take the ground state's functional, another stands in. Harmonic vibrations give the ions' part. Against measurements, r²SCAN's electronic permittivity was typically 5% off (HSE06's 2%), at worst 31% high or 66% low, and the top frequency 3%. Across 120 crystals, r²SCAN's static permittivity was typically 4% off below 20, and 21% above. Our DFT code gives the electrons' response and force constants. A repeat uses VASP. Our own scripts take slopes where runs give only forces or Berry phases, impose symmetry and sum rules, find the modes, and apply Gonze and Lee's formulas.", "caveats": ["Our DFT code calculated the response to a field and the vibrations at Γ by perturbation theory in PBE0, for the relaxed crystal. The force constants come from a coarser k-mesh than usual, and are corrected by the change that r²SCAN shows between the two. The field's k-mesh was a little too coarse. So the response is corrected by two thirds of the change that r²SCAN shows from that mesh to a converged one, since HSE06's electronic permittivity changed by about that share in our tests.", "Those differ slightly, which adds to the error of any difference between the runs, and can by itself fail a check."]}, "values": {"electronic_permittivity": 3.7, "static_permittivity": 15.8, "refractive_index": 1.924, "birefringence": 0.232, "lowest_optical_vibration_at_Γ_in_cm⁻¹": 44, "highest_vibration_at_Γ_without_the_longitudinal_shift_in_cm⁻¹": 778, "highest_vibration_at_Γ_with_the_longitudinal_shift_in_cm⁻¹": 795}, "structure": {"cell": {"a": 12.84, "b": 5.208, "c": 11.939, "beta": 99.9}, "sites": [["Zn", "8f", 0.2248, 0.229, 0.3394], ["Te", "4e", 0, 0.8844, 0.25], ["Te", "8f", 0.139, 0.2066, 0.0547], ["O", "8f", 0.0809, 0.1036, 0.3538], ["O", "8f", 0.1131, 0.0867, 0.6447], ["O", "8f", 0.1976, 0.3985, 0.1834], ["O", "8f", 0.2365, 0.5214, 0.4593]], "relaxed_in": "PBE0", "starting_structure": "a measured one from the Crystallography Open Database"}, "notes_on_the_results": {"notes": ["Our DFT code calculated the response to a field and the vibrations at Γ by perturbation theory in PBE0, for the relaxed crystal. The force constants come from a coarser k-mesh than usual, and are corrected by the change that r²SCAN shows between the two. The field's k-mesh was a little too coarse. So the response is corrected by two thirds of the change that r²SCAN shows from that mesh to a converged one, since HSE06's electronic permittivity changed by about that share in our tests. Uncorrected, its mean is 3.67.", "Electronic permittivity ε∞, with the ions held: 3.35 along b, and from 3.49 to 4.26 in the plane of a and c, with a mean of 3.70. Well below the gap and above the vibrations, the mean gives a refractive index of 1.924, and the birefringence is 0.232.", "Born charges in e, as means over directions, with their range over an element's sites: Zn +2.44, Te +3.80 to +3.83, O −2.33 to −1.85.", "Static permittivity, with the ions free and the cell held: 8.36 along b, and from 11.0 to 28.0 in the plane of a and c, with a mean of 15.8. Of the 12.1 that the ions add to the mean, 2.47 comes from the vibration at 209 cm⁻¹ (kinetic energy 49% O, 28% Zn and 24% Te), 1.64 from that at 133 cm⁻¹ (43% Te, 30% O and 27% Zn) and 1.54 from that at 155 cm⁻¹ (49% O, 36% Te and 15% Zn). The lowest vibration that adds 0.1 or more is at 103 cm⁻¹ (44% Te, 42% Zn and 14% O), and adds 0.31. The polar vibrations' mean frequency, weighted by what each adds and taken over inverse squares, is 168 cm⁻¹.", "Optical vibrations at Γ, without the longitudinal shift, run from 44 to 778 cm⁻¹, and number 75. The lowest one's kinetic energy is 55% Te, 24% Zn and 21% O, and the highest one's 93% O. With the field that a long polar wave brings, the highest frequency in any direction is 795 cm⁻¹."]}, "run_times": {"this_calculation": ["Our DFT code, PBE0 DFPT Γ-point phonons with their ground state (26 atoms, 15 k-points): 1.7 h on 32 vCPUs (Intel Xeon).", "Our DFT code, r²SCAN DFPT Γ-point phonons with their ground state, 2 runs (26 atoms): 37 s (24 k-points) and 2.1 min (15 k-points) on 16 vCPUs.", "Our DFT code, PBE0 single point (26 atoms, 9 k-points): 20 s on 16 vCPUs (AMD EPYC).", "Our DFT code, PBE0 DFPT permittivity and Born charges with their ground state (26 atoms, 9 k-points): 7.4 min on 16 vCPUs (AMD EPYC).", "Our DFT code, r²SCAN DFPT permittivity and Born charges with their ground state (26 atoms, 9 k-points): 81 s on 16 vCPUs (Intel Xeon).", "Our DFT code, r²SCAN DFPT permittivity and Born charges with their ground state (26 atoms, 24 k-points, 24-point k-mesh for the density and further k-points of its own for the field's response): 24 s on 16 vCPUs (AMD EPYC).", "Together these used 57 vCPU-hours."]}}